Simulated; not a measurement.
{"formula": "CoRh2Pt", "space_group": "P4/mmm", "property": "magnetic ground state among collinear orders", "method": {"name": "r²SCAN", "program": "dft", "known_error": "On metals of V to Ni other than oxides and halides in our tests, it told rightly whether a magnet has a net moment or is an antiferromagnet in 82 of 96, made strong magnets' net moments 14% too large on average, and gave moments to 13 of 22 that have no magnetic order. Its competing phases and elements may have used any of our builds. Put on one zero, their energies agreed within 0.13 meV per atom in nine of ten, but about one magnetic run in fifty ended in another state."}, "notes": ["The moments are spins alone, and a site's is that within a sphere whose radius is about 0.4 of its atom's shortest bond.", "The values with spin–orbit coupling rest on a further run, with no atom moved and the spins started along c. All the others leave it out.", "Moments that are too large can reverse the polarisation's sign, as they do in iron.", "r²SCAN puts the magnetic metals Cr, Fe and Co too low in energy beside many of their compounds, so one that has been made can seem unstable, most of all where that element is among its competing phases.", "In our tests r²SCAN made most magnetic metals' net moments too large, a few by over half. A weak moment can be several times too large, and even a large one may not be real."], "caution": "Some of these results are doubtful; see the notes after them.", "values": {"magnetic_order": "ferromagnetic", "kind_of_order_is_decided_in_this_method": true, "net_moment_μB_per_formula_unit": 3.45, "magnetisation_T": 0.73, "site_moments_μB": {"Co": 2.28, "Rh": 0.57, "Pt": 0.2}, "spin_polarisation_at_fermi_level_percent": -23, "with_spin_orbit": {"sizes_of_spin_moments_μB": {"Co": 2.28, "Rh": 0.58, "Pt": 0.2}, "net_spin_moment_μB_per_formula_unit": 3.47}, "without_it_on_the_same_k_points": {"sizes_of_spin_moments_μB": {"Co": 2.29, "Rh": 0.58, "Pt": 0.2}, "net_spin_moment_μB_per_formula_unit": 3.49}, "list_of_orders": [{"order": "parallel spins", "energy_meV_per_magnetic_atom": 0}, {"order": "spins opposed in none of the Co–Co pairs at 3.74 Å and 1/4 at 3.82 Å", "energy_meV_per_magnetic_atom": 65}, {"order": "spins opposed in all of the Co–Co pairs at 3.74 Å and half at 3.82 Å", "energy_meV_per_magnetic_atom": 88}, {"order": "spins opposed in none of the Co–Co pairs at 3.74 Å and half at 3.82 Å", "energy_meV_per_magnetic_atom": 123}]}, "structure": {"cell": {"a": 3.825, "c": 3.738}, "sites": [["Co", "1a", 0, 0, 0], ["Rh", "2e", 0, 0.5, 0.5], ["Pt", "1c", 0.5, 0.5, 0]], "relaxed_in": "r²SCAN", "starting_structure": "a calculated one from the Alexandria database"}, "ground_state": {"method": "r²SCAN", "program": "dft", "energy_above_hull_meV_per_atom": 5}, "notes_on_the_results": {"notes": ["By their coarse meshes of k-points, the list's energies can be several meV off.", "The polarisation is averaged over about 0.1 eV, and is negative since it favours the minority spin.", "This is the lowest state found from nine collinear starts. The list's distances and energies, per Co, are from rougher runs with fewer k-points, on the structure relaxed from parallel spins. With the two compared states relaxed and with the full k-points, the best other state of short period (spins opposed in all of the pairs at 3.74 Å and half at 3.82 Å) lies 88 meV per Co higher. An order that turns over less often, as with two layers up and two down, or unevenly, as with one spin in four, lies closer to parallel spins, at +65 meV per Co in the rougher runs, but isn't counted as the best other state. The list leaves out further states, from +143 up."]}}